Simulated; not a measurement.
{"series": "Ions by the loss of O from Ir(O)X2, in the gas", "what_changes": "the ligand X", "about": "These values are gathered from the members' own records, and the series may have further members that aren't given here. A pair of members is compared in the methods that have both. The methods disagree on it if two put it in opposite orders, each by more than any stated margin, and it's otherwise too close to tell if one is within that margin. Signs are counted likewise. A percentage is null where the mean size is within the margin. Agreement between methods doesn't show that they're right.", "quantities": [{"quantity": "the threshold at 0 K of dissociative attachment, with the electron on what is lost, in eV", "methods_and_checks": ["A threshold is the least energy that an electron has to bring for the parts at rest, with no barrier or resonance calculated, and a negative one means that the step gives out energy. Single points in PySCF, in a triple-zeta basis with diffuse functions (quadruple zeta for CCSD(T)), on ωB97X-D3(BJ) structures, with a shared spin–orbit shift and, unless the value is vertical, zero-point energy. A member may never have been made. Each ion has the lowest form that any start reached. Other isomers weren't searched for, and may lie lower. Thresholds of attachment aren't checked against measurements."], "members": [{"member": "e⁻ + Ir(O)H2 → IrH2 + O⁻ (X = H)", "ωB97M-V": 2.95, "PBE0-D3(BJ)": 3.11, "r²SCAN-D4": 3.46, "B2GP-PLYP-D3(BJ)": 3.32, "CCSD(T)": 3.12}, {"member": "e⁻ + IrOF2 → IrF2 + O⁻ (X = F)", "note": "ωB97M-V is 0.46 eV from CCSD(T) for this value, so the main value is unsure. The spin–orbit shift, which is only rough for a transition metal's ions, is 0.32 eV for this value.", "ωB97M-V": 2.38, "PBE0-D3(BJ)": 2.74, "r²SCAN-D4": 3.36, "B2GP-PLYP-D3(BJ)": 3.05, "CCSD(T)": 2.84}, {"member": "e⁻ + IrOCl2 → IrCl2 + O⁻ (X = Cl)", "note": "ωB97M-V is 0.38 eV from CCSD(T) for this value, so the main value is unsure.", "ωB97M-V": 2.52, "PBE0-D3(BJ)": 2.86, "r²SCAN-D4": 3.16, "B2GP-PLYP-D3(BJ)": 3.21, "CCSD(T)": 2.91}, {"member": "e⁻ + IrOBr2 → IrBr2 + O⁻ (X = Br)", "note": "ωB97M-V is 0.39 eV from CCSD(T) for this value, so the main value is unsure.", "ωB97M-V": 2.57, "PBE0-D3(BJ)": 2.91, "r²SCAN-D4": 3.2, "B2GP-PLYP-D3(BJ)": 3.3, "CCSD(T)": 2.96}, {"member": "e⁻ + IrOI2 → IrI2 + O⁻ (X = I)", "note": "ωB97M-V is 0.40 eV from CCSD(T) for this value, so the main value is unsure.", "ωB97M-V": 2.66, "PBE0-D3(BJ)": 2.97, "r²SCAN-D4": 3.27, "B2GP-PLYP-D3(BJ)": 3.42, "CCSD(T)": 3.06}, {"member": "e⁻ + IrO(OH)2 → Ir(OH)2 + O⁻ (X = OH, hydroxo)", "note": "The spin–orbit shift, which is only rough for a transition metal's ions, is 0.33 eV for this value. The quartet of Ir(OH)2 lies too close to its doublet to be sure of its spin. Its own record has more doubts.", "ωB97M-V": 3.13, "PBE0-D3(BJ)": 3.44, "r²SCAN-D4": 3.71, "B2GP-PLYP-D3(BJ)": 3.71, "CCSD(T)": 3.41}], "agreement": {"margin": 0.05, "all methods": {"on_each_member's_sign": {"agree": 6, "disagree": 0}, "on_each_pair's_order": {"agree": 9, "disagree": 4, "too_close_to_tell": 2}}, "PBE0-D3(BJ) against ωB97M-V": {"on_each_member's_sign": {"agree": 6, "disagree": 0}, "on_each_pair's_order": {"agree": 14, "disagree": 0, "too_close_to_tell": 1}, "mean_difference": 0.303, "mean_absolute_difference_as_percent_of_the_mean_size": 11.2, "mean_absolute_difference_in_changes_between_members_as_percent_of_their_mean_size": 21.8}, "r²SCAN-D4 against ωB97M-V": {"on_each_member's_sign": {"agree": 6, "disagree": 0}, "on_each_pair's_order": {"agree": 11, "disagree": 3, "too_close_to_tell": 1}, "mean_difference": 0.658, "mean_absolute_difference_as_percent_of_the_mean_size": 24.4, "mean_absolute_difference_in_changes_between_members_as_percent_of_their_mean_size": 49.7}, "B2GP-PLYP-D3(BJ) against ωB97M-V": {"on_each_member's_sign": {"agree": 6, "disagree": 0}, "on_each_pair's_order": {"agree": 12, "disagree": 1, "too_close_to_tell": 2}, "mean_difference": 0.633, "mean_absolute_difference_as_percent_of_the_mean_size": 23.4, "mean_absolute_difference_in_changes_between_members_as_percent_of_their_mean_size": 47.2}, "CCSD(T) against ωB97M-V": {"on_each_member's_sign": {"agree": 6, "disagree": 0}, "on_each_pair's_order": {"agree": 14, "disagree": 0, "too_close_to_tell": 1}, "mean_difference": 0.348, "mean_absolute_difference_as_percent_of_the_mean_size": 12.9, "mean_absolute_difference_in_changes_between_members_as_percent_of_their_mean_size": 35.3}}}, {"quantity": "the threshold at 0 K of dissociative ionisation, in eV", "methods_and_checks": ["A threshold is the least energy that an electron has to bring for the parts at rest, with no barrier or resonance calculated, and a negative one means that the step gives out energy. Single points in PySCF, in a triple-zeta basis with diffuse functions (quadruple zeta for CCSD(T)), on ωB97X-D3(BJ) structures, with a shared spin–orbit shift and, unless the value is vertical, zero-point energy. A member may never have been made. Each ion has the lowest form that any start reached. Other isomers weren't searched for, and may lie lower. The check that follows covers only the members that are marked as within it. On 16 measured thresholds of dissociative ionisation (of halomethanes, three hydrides and three carbonyls), ωB97M-V is off by a mean of 0.25 eV (2.1%), which passes the limit of 3% that was set beforehand, as do its trends."], "members": [{"member": "e⁻ + Ir(O)H2 → IrH2⁺ + O + 2 e⁻ (X = H)", "note": "CCSD(T) is unsure, since its triples move it by 0.73 eV for this value.", "ωB97M-V": 13.16, "PBE0-D3(BJ)": 13.24, "r²SCAN-D4": 13.76, "B2GP-PLYP-D3(BJ)": 13.49, "CCSD(T)": 13.29}, {"member": "e⁻ + IrOF2 → IrF2⁺ + O + 2 e⁻ (X = F)", "note": "CCSD(T) is unsure, since its triples move it by 0.72 eV for this value.", "ωB97M-V": 14.55, "PBE0-D3(BJ)": 14.57, "r²SCAN-D4": 14.96, "B2GP-PLYP-D3(BJ)": 14.98, "CCSD(T)": 14.76}, {"member": "e⁻ + IrOCl2 → IrCl2⁺ + O + 2 e⁻ (X = Cl)", "note": "CCSD(T) is unsure, since its triples move it by 0.69 eV for this value.", "ωB97M-V": 14.07, "PBE0-D3(BJ)": 14.0, "r²SCAN-D4": 14.37, "B2GP-PLYP-D3(BJ)": 14.47, "CCSD(T)": 14.28}, {"member": "e⁻ + IrOBr2 → IrBr2⁺ + O + 2 e⁻ (X = Br)", "note": "CCSD(T) is unsure, since its triples move it by 0.67 eV for this value. The triplet of IrBr2⁺ lies too close to its quintet to be sure of its spin.", "ωB97M-V": 13.8, "PBE0-D3(BJ)": 13.71, "r²SCAN-D4": 14.07, "B2GP-PLYP-D3(BJ)": 14.18, "CCSD(T)": 14.02}, {"member": "e⁻ + IrOI2 → IrI2⁺ + O + 2 e⁻ (X = I)", "note": "The methods disagree on the spin of IrI2⁺: the quintet is lower in PBE0-D3(BJ) and r²SCAN-D4, by up to 0.10 eV. The relaxed IrI2⁺ is taken as the triplet in every method.", "ωB97M-V": 13.27, "PBE0-D3(BJ)": 13.3, "r²SCAN-D4": 13.68, "B2GP-PLYP-D3(BJ)": 13.57, "CCSD(T)": 13.39}, {"member": "e⁻ + IrO(OH)2 → Ir(OH)2⁺ + O + 2 e⁻ (X = OH, hydroxo)", "note": "The spin–orbit shift, which is only rough for a transition metal's ions, is 0.40 eV for this value.", "ωB97M-V": 13.23, "PBE0-D3(BJ)": 13.42, "r²SCAN-D4": 13.77, "B2GP-PLYP-D3(BJ)": 13.42, "CCSD(T)": 13.26}], "agreement": {"margin": 0.05, "all methods": {"on_each_member's_sign": {"agree": 6, "disagree": 0}, "on_each_pair's_order": {"agree": 12, "disagree": 3}}, "PBE0-D3(BJ) against ωB97M-V": {"on_each_member's_sign": {"agree": 6, "disagree": 0}, "on_each_pair's_order": {"agree": 14, "disagree": 0, "too_close_to_tell": 1}, "mean_difference": 0.0267, "mean_absolute_difference_as_percent_of_the_mean_size": 0.6, "mean_absolute_difference_in_changes_between_members_as_percent_of_their_mean_size": 18.6}, "r²SCAN-D4 against ωB97M-V": {"on_each_member's_sign": {"agree": 6, "disagree": 0}, "on_each_pair's_order": {"agree": 12, "disagree": 1, "too_close_to_tell": 2}, "mean_difference": 0.422, "mean_absolute_difference_as_percent_of_the_mean_size": 3.1, "mean_absolute_difference_in_changes_between_members_as_percent_of_their_mean_size": 23.7}, "B2GP-PLYP-D3(BJ) against ωB97M-V": {"on_each_member's_sign": {"agree": 6, "disagree": 0}, "on_each_pair's_order": {"agree": 13, "disagree": 1, "too_close_to_tell": 1}, "mean_difference": 0.338, "mean_absolute_difference_as_percent_of_the_mean_size": 2.5, "mean_absolute_difference_in_changes_between_members_as_percent_of_their_mean_size": 15.5}, "CCSD(T) against ωB97M-V": {"on_each_member's_sign": {"agree": 6, "disagree": 0}, "on_each_pair's_order": {"agree": 13, "disagree": 0, "too_close_to_tell": 2}, "mean_difference": 0.153, "mean_absolute_difference_as_percent_of_the_mean_size": 1.1, "mean_absolute_difference_in_changes_between_members_as_percent_of_their_mean_size": 13.0}}}, {"quantity": "the threshold at 0 K of dissociative attachment, with the electron on what remains, in eV", "methods_and_checks": ["A threshold is the least energy that an electron has to bring for the parts at rest, with no barrier or resonance calculated, and a negative one means that the step gives out energy. Single points in PySCF, in a triple-zeta basis with diffuse functions (quadruple zeta for CCSD(T)), on ωB97X-D3(BJ) structures, with a shared spin–orbit shift and, unless the value is vertical, zero-point energy. A member may never have been made. Each ion has the lowest form that any start reached. Other isomers weren't searched for, and may lie lower. Thresholds of attachment aren't checked against measurements."], "members": [{"member": "e⁻ + Ir(O)H2 → IrH2⁻ + O (X = H)", "note": "The methods disagree on the spin of IrH2⁻: the triplet is lower in ωB97M-V, by up to 0.03 eV. The relaxed IrH2⁻ is taken as the singlet in every method.", "ωB97M-V": 3.68, "PBE0-D3(BJ)": 3.65, "r²SCAN-D4": 4.04, "B2GP-PLYP-D3(BJ)": 3.67, "CCSD(T)": 3.44}, {"member": "e⁻ + IrOF2 → IrF2⁻ + O (X = F)", "note": "CCSD(T) is unsure, since its triples move it by 0.62 eV for this value.", "ωB97M-V": 1.35, "PBE0-D3(BJ)": 1.56, "r²SCAN-D4": 2.05, "B2GP-PLYP-D3(BJ)": 1.7, "CCSD(T)": 1.45}, {"member": "e⁻ + IrOCl2 → IrCl2⁻ + O (X = Cl)", "note": "CCSD(T) is unsure, since its triples move it by 0.71 eV for this value.", "ωB97M-V": 0.95, "PBE0-D3(BJ)": 1.29, "r²SCAN-D4": 1.77, "B2GP-PLYP-D3(BJ)": 1.52, "CCSD(T)": 1.23}, {"member": "e⁻ + IrOBr2 → IrBr2⁻ + O (X = Br)", "note": "CCSD(T) is unsure, since its triples move it by 0.75 eV for this value. The spin–orbit shift, which is only rough for a transition metal's ions, is 0.34 eV for this value.", "ωB97M-V": 0.86, "PBE0-D3(BJ)": 1.24, "r²SCAN-D4": 1.73, "B2GP-PLYP-D3(BJ)": 1.52, "CCSD(T)": 1.19}, {"member": "e⁻ + IrOI2 → IrI2⁻ + O (X = I)", "note": "ωB97M-V is 0.44 eV from CCSD(T) for this value, so the main value is unsure. CCSD(T) is unsure, since its triples move it by 0.79 eV for this value. Its own record has more doubts.", "ωB97M-V": 0.75, "PBE0-D3(BJ)": 1.18, "r²SCAN-D4": 1.7, "B2GP-PLYP-D3(BJ)": 1.54, "CCSD(T)": 1.19}, {"member": "e⁻ + IrO(OH)2 → Ir(OH)2⁻ + O (X = OH, hydroxo)", "ωB97M-V": 2.72, "PBE0-D3(BJ)": 2.97, "r²SCAN-D4": 3.46, "B2GP-PLYP-D3(BJ)": 3.09, "CCSD(T)": 2.8}], "agreement": {"margin": 0.05, "all methods": {"on_each_member's_sign": {"agree": 6, "disagree": 0}, "on_each_pair's_order": {"agree": 12, "disagree": 0, "too_close_to_tell": 3}}, "PBE0-D3(BJ) against ωB97M-V": {"on_each_member's_sign": {"agree": 6, "disagree": 0}, "on_each_pair's_order": {"agree": 14, "disagree": 0, "too_close_to_tell": 1}, "mean_difference": 0.263, "mean_absolute_difference_as_percent_of_the_mean_size": 15.9, "mean_absolute_difference_in_changes_between_members_as_percent_of_their_mean_size": 14.1}, "r²SCAN-D4 against ωB97M-V": {"on_each_member's_sign": {"agree": 6, "disagree": 0}, "on_each_pair's_order": {"agree": 13, "disagree": 0, "too_close_to_tell": 2}, "mean_difference": 0.74, "mean_absolute_difference_as_percent_of_the_mean_size": 43.1, "mean_absolute_difference_in_changes_between_members_as_percent_of_their_mean_size": 17.2}, "B2GP-PLYP-D3(BJ) against ωB97M-V": {"on_each_member's_sign": {"agree": 6, "disagree": 0}, "on_each_pair's_order": {"agree": 12, "disagree": 0, "too_close_to_tell": 3}, "mean_difference": 0.455, "mean_absolute_difference_as_percent_of_the_mean_size": 26.7, "mean_absolute_difference_in_changes_between_members_as_percent_of_their_mean_size": 24.9}, "CCSD(T) against ωB97M-V": {"on_each_member's_sign": {"agree": 6, "disagree": 0}, "on_each_pair's_order": {"agree": 12, "disagree": 0, "too_close_to_tell": 3}, "mean_difference": 0.165, "mean_absolute_difference_as_percent_of_the_mean_size": 14.3, "mean_absolute_difference_in_changes_between_members_as_percent_of_their_mean_size": 21.0}}}]}